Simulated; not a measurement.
{"title": "Ir dissolved in TaSi₂", "series": ["Guests in TaSi₂, between the sites", "Guests in TaSi₂, on the Si site", "Guests in TaSi₂, on the Ta site", "Ir in silicides, between the sites", "Ir in silicides, on a metal's site", "Ir in silicides, on a non-metal's site"], "method": "Plane-wave PAW DFT in our DFT code, in a neutral periodic cell of the ideal crystal, of fixed size, at 0 K, with no zero-point energy or spin–orbit coupling. The learned potentials PET-MAD-S 1.6 and PET-OMat-S 1.0 proposed starting structures, and give none of the values. r²SCAN relaxed them with quicker settings: a 2×2×2 k-mesh, a smearing of 0.2 eV, coarser grids, larger cores for a host's late metals, and plane waves that fade out around 390 eV. r²SCAN's energies are single points at those structures, on a 5×5×5 mesh (interpolated from a coarser one) with that cutoff at 570 eV and a search for lower electronic and magnetic states, and are extrapolated from a smearing of 0.1 eV to none. PBEsol, RPBE and optB86b-vdW gave single points on the coarse mesh, with spin only where r²SCAN has moments and with those structures stretched to each one's own lattice, and take r²SCAN's correction for the mesh. Tantalum has 13 valence electrons.", "definitions": "A solution energy is that of putting one guest atom in the crystal, and is positive where that costs energy. The guest comes from face-centred cubic Ir. A removed host atom goes to a reservoir at either of two limits. Each is where the host meets that pure element (body-centred cubic Ta; diamond-cubic Si) or, if that comes first, where the other element's vacancies cost nothing. Each method has its own limits, which are named as in r²SCAN. These are outer bounds, which ignore antisites, the host's other compounds and any that the guest would form. A relaxation volume is by how much the defect would swell the crystal at a fixed shape (which the bulk modulus also assumes), from the cell's pressure. The strain energy is roughly what that swelling would take off the solution energy, and hasn't been taken off. A route's highest saddle includes the making of any vacancy, and so is its activation energy in equilibrium, along its easiest direction. Routes and sites that aren't listed aren't compared, and may be lower.", "known_errors": "These solution energies haven't been checked against measurements. Interstitials' barriers in compounds haven't been checked against measurements. In compounds, activation energies were on average 51% off the measured ones, and 9 of 10 were too high. That misses our mark for the values. In tests, a final mesh 1.6 times as dense moved 9 solution energies by 0.03 eV on average (0.9% of their size, and 0.06 eV at most). Cells of twice the size moved 15 solution energies by 0.05 eV on average (1.4% of their size, and 0.19 eV at most). VASP in our DFT code's place moved 9 solution energies by 0.01 eV on average (0.3% of their size, and 0.03 eV at most).", "doubts": ["Some of these results are doubtful; see the notes after them."], "host": {"name": "TaSi₂", "structure": "CrSi₂ type", "space_group": "P6_222 (180)", "r²SCAN lattice constants, Å": [4.777, 4.777, 6.556], "r²SCAN bulk modulus, GPa": 196, "supercell": "162 sites, at least 13.11 Å from their images", "formation energy, eV per atom": {"r²SCAN": -0.46, "PBEsol": -0.58, "RPBE": -0.44, "optB86b-vdW": -0.45}, "r²SCAN mean Bader charges, e": {"Ta": 0.94, "Si": -0.47}, "r²SCAN chemical potentials, in eV from the pure elements'": {"Ta-rich": {"Ta": 0.0, "Si": -0.69}, "Si-rich": {"Ta": -1.38, "Si": 0.0}}}, "sites": {"on the Ta site": {"solution energy, eV": {"against pure Ta": {"r²SCAN": 1.39, "PBEsol": 1.26, "RPBE": 1.24, "optB86b-vdW": 1.29}, "Ta-rich": {"r²SCAN": 1.39, "PBEsol": 1.26, "RPBE": 1.24, "optB86b-vdW": 1.29}, "Si-rich": {"r²SCAN": 0.01, "PBEsol": -0.48, "RPBE": -0.09, "optB86b-vdW": -0.08}}, "agreement": "r²SCAN, PBEsol, RPBE and optB86b-vdW put its value against pure Ta from 1.24 to 1.39 eV, a spread of 11% of r²SCAN's value.", "in r²SCAN": {"guest's nearest atoms' distances, Å": {"Si": [2.58, 2.58, 2.58, 2.59, 2.73, 2.73, 2.73, 2.74, 2.9, 2.9], "Ta": [3.24, 3.25, 3.25, 3.25]}, "guest's Bader charge, e": -1.17, "guest's Bader volume, Å³": 19.7, "guest's moment, μB": 0.0, "relaxation volume, Å³": -4.1, "those distances in the perfect crystal, Å": {"Si": [2.6, 2.6, 2.6, 2.6, 2.72, 2.72, 2.72, 2.72, 2.83, 2.83], "Ta": [3.24, 3.24, 3.24, 3.24]}, "guest's distance from the site, Å": 0.0, "largest move of a host atom, Å": 0.08, "strain energy of the fixed cell, eV": 0.0, "atoms around the guest (x y z from it, Å)": "Si -1.22 0.63 -2.19; Si 1.22 -0.63 -2.19; Si -1.21 -0.63 2.19; Si 1.22 0.63 2.19; Si -2.39 1.33 0.02; Si -2.39 -1.33 -0.02; Si 2.39 -1.33 0.02; Si 2.39 1.33 -0.02; Si 0.00 -2.90 0.00; Si 0.00 2.90 0.00; Ta -1.20 -2.07 -2.19; Ta 1.20 2.07 -2.19; Ta -1.20 2.08 2.19; Ta 1.21 -2.07 2.19"}}, "on the Si site": {"solution energy, eV": {"against pure Si": {"r²SCAN": 0.93, "PBEsol": 1.1, "RPBE": 0.77, "optB86b-vdW": 0.88}, "Ta-rich": {"r²SCAN": 0.24, "PBEsol": 0.22, "RPBE": 0.11, "optB86b-vdW": 0.2}, "Si-rich": {"r²SCAN": 0.93, "PBEsol": 1.1, "RPBE": 0.77, "optB86b-vdW": 0.88}}, "agreement": "r²SCAN, PBEsol, RPBE and optB86b-vdW put its value against pure Si from 0.77 to 1.10 eV, a spread of 35% of r²SCAN's value.", "in r²SCAN": {"guest's nearest atoms' distances, Å": {"Si": [2.5, 2.5, 2.55, 2.68, 2.69, 3.17, 3.17], "Ta": [2.68, 2.68, 2.78, 2.79, 2.86]}, "guest's Bader charge, e": -1.43, "guest's Bader volume, Å³": 18.6, "guest's moment, μB": 0.0, "relaxation volume, Å³": 5.1, "those distances in the perfect crystal, Å": {"Si": [2.55, 2.55, 2.62, 2.83, 2.83, 3.15, 3.15], "Ta": [2.6, 2.6, 2.72, 2.72, 2.83]}, "guest's distance from the site, Å": 0.03, "largest move of a host atom, Å": 0.13, "strain energy of the fixed cell, eV": 0.01, "atoms around the guest (x y z from it, Å)": "Si -1.13 0.62 2.14; Si -0.02 -1.30 -2.14; Si -2.21 -1.28 0.00; Ta 0.03 1.42 -2.27; Si 0.09 2.68 0.03; Ta 1.25 -0.69 2.27; Si 2.37 -1.26 -0.03; Ta -2.41 1.40 -0.01; Ta 0.01 -2.79 0.01; Ta 2.48 1.43 0.00; Si -2.30 -0.02 -2.19; Si -1.17 -1.98 2.19; Si 2.46 0.00 -2.19; Si 1.23 2.13 2.19"}}, "added, as an interstitial": {"solution energy, eV": {"r²SCAN": 2.59, "PBEsol": 2.74, "RPBE": 2.41, "optB86b-vdW": 2.53}, "agreement": "r²SCAN, PBEsol, RPBE and optB86b-vdW put it from 2.41 to 2.74 eV, a spread of 13% of r²SCAN's value.", "in r²SCAN": {"form": "The guest lies off the sites, 1.79 Å from the nearest.", "guest's nearest atoms' distances, Å": {"Si": [2.22, 2.22, 2.22, 2.22], "Ta": [2.75, 2.75, 2.75, 2.75]}, "guest's Bader charge, e": -3.24, "guest's Bader volume, Å³": 22.4, "guest's moment, μB": 0.0, "relaxation volume, Å³": 23.2, "atoms around the guest (x y z from it, Å)": "Si 1.56 0.83 -1.34; Si -1.55 -0.84 -1.34; Si -1.56 0.82 1.35; Si 1.55 -0.83 1.35; Ta -1.29 2.16 -1.10; Ta 1.28 2.16 1.11; Ta 1.29 -2.17 -1.10; Ta -1.28 -2.17 1.11; Ta 0.00 0.00 -3.24; Ta 0.00 0.00 3.25", "strain energy of the fixed cell, eV": 0.14}}}, "compared": {"Ta-rich": {"lowest of these sites": {"r²SCAN": "Si site", "PBEsol": "Si site", "RPBE": "Si site", "optB86b-vdW": "Si site"}, "each route's highest saddle over the guest on its lowest site, eV": {"as an interstitial": {"r²SCAN": 4.4, "PBEsol": 4.45, "RPBE": 4.25, "optB86b-vdW": 4.28}, "by Ta vacancies": {"r²SCAN": 9.82, "PBEsol": 9.59, "RPBE": 9.08, "optB86b-vdW": 9.2}, "by Si vacancies": {"r²SCAN": 1.92, "PBEsol": 2.11, "RPBE": 1.79, "optB86b-vdW": 1.92}}, "lowest of these routes": {"r²SCAN": "by Si vacancies", "PBEsol": "by Si vacancies", "RPBE": "by Si vacancies", "optB86b-vdW": "by Si vacancies"}}, "Si-rich": {"lowest of these sites": {"r²SCAN": "Ta site", "PBEsol": "Ta site", "RPBE": "Ta site", "optB86b-vdW": "Ta site"}, "each route's highest saddle over the guest on its lowest site, eV": {"as an interstitial": {"r²SCAN": 4.64, "PBEsol": 5.15, "RPBE": 4.44, "optB86b-vdW": 4.55}, "by Ta vacancies": {"r²SCAN": 7.3, "PBEsol": 6.8, "RPBE": 6.61, "optB86b-vdW": 6.75}, "by Si vacancies": {"r²SCAN": 3.53, "PBEsol": 4.56, "RPBE": 3.32, "optB86b-vdW": 3.56}}, "lowest of these routes": {"r²SCAN": "by Si vacancies", "PBEsol": "by Si vacancies", "RPBE": "by Si vacancies", "optB86b-vdW": "by Si vacancies"}}}, "notes_on_the_results": {"doubts": ["The route by Ta vacancies has doubts, which its own record lists."]}, "run_times": ["r²SCAN relaxation of the perfect supercell, in our DFT code (162 atoms): 145 s on 16 vCPUs (AMD EPYC).", "r²SCAN single points at the full cutoff, on the fine mesh with a search for lower electronic states, and on the coarse mesh, in our DFT code, 6 runs (162 to 163 atoms): 812 to 1,571 s each on 32 vCPUs (AMD EPYC, Intel Xeon).", "single points in PBEsol, RPBE, optB86b-vdW, in our DFT code, 4 runs (162 to 163 atoms): 325 to 878 s each on 8 vCPUs (AMD EPYC, Intel Xeon).", "relaxations of a reference crystal or molecule in each functional, in our DFT code, 8 runs (1 to 9 atoms): 8 to 128 s each on 8 vCPUs (AMD EPYC).", "a search for single sites' forms with the learned potential PET-OMat-S 1.0, which only proposes structures, 2 runs (162 atoms): 48 to 51 s each on 4 vCPUs (Intel Xeon).", "r²SCAN relaxations of one site, in our DFT code, 2 runs (162 atoms): 329 s each on 8 vCPUs (Intel Xeon).", "a search for forms and paths with the learned potential PET-OMat-S 1.0, which only proposes structures (163 atoms): 1,699 s on 8 vCPUs (AMD EPYC).", "a stretch of the search for the lowest path, which is many r²SCAN relaxations and elastic bands, in our DFT code, 2 runs (163 atoms): 2,397 to 3,831 s each on 16 vCPUs (Intel Xeon)."]}